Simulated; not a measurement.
{"formula": "FeSi2", "space_group": "Fm-3m", "property": "pair of antisites", "of": {"defect": "Fe and Si on each other's sites", "charge": 0}, "method": {"name": "r²SCAN supercell, relaxed in a fixed cell", "program": "dft", "known_error": "It wasn't checked against measurement; in our tests larger cells changed it by up to 0.52 eV, and may change it by more where the two atoms aren't neighbours or leave their sites."}, "notes": ["The remaining notes are on the crystal's structure and ground state.", "r²SCAN puts the magnetic metals Cr, Fe and Co too low in energy beside many of their compounds, so one that has been made can seem unstable, most of all where that element is among its competing phases.", "r²SCAN can give a metal moments that are too large, or that the real one lacks, and can choose the wrong order."], "caution": "The crystal's structure or ground state is in some doubt; see the notes after the results.", "values": {"energy_to_exchange_two_nearby_atoms_eV": null}, "structure": {"cell": {"a": 5.37}, "sites": [["Fe", "4a", 0, 0, 0], ["Si", "8c", 0.25, 0.25, 0.25]], "relaxed_in": "r²SCAN", "starting_structure": "a calculated one from the Materials Cloud three-dimensional crystals database, as copied in the data set Massive Atomic Diversity"}, "ground_state": {"method": "r²SCAN", "program": "dft", "energy_above_hull_meV_per_atom": 205, "magnetic_order": "antiferromagnetic"}, "notes_on_the_results": {"notes": ["Its energy isn't settled. Of the 10 atoms over 5.4 Å away, it moves 3 by more than the 0.5 Å that is allowed. The largest such move is Si's 0.63 Å, so the supercell may be too small for it, or the crystal unstable. The crystal itself has a lower form, into which the defect lets it relax. With both atoms back on their own sites, the supercell of 66 atoms relaxes to 69 meV per atom under the crystal, or 4.55 eV in all. There Fe has moved furthest, by 0.68 Å, and to within 0.1 Å the space group is P1. It seems to shift the Fermi level of so small a supercell, which can make its energy far too high. It changes the moments of atoms over 5.4 Å away by up to 1.6 μB, so the supercell has left the crystal's magnetic state. In a supercell of 66 atoms that repeats every 10.0 Å, the calculation gave 1.42 eV for the exchange of Fe–Si (2.32 Å). The swap is set against the supercell relaxed without it, which lies 4.55 eV under the undistorted crystal. The cell's net moment changed by 6.82 μB. A lone swap's energy in this crystal may be very different, so nothing here counts as a value. A learned potential (PET-OMat) finds the crystal itself ready to distort, as DFT does, so DFT started from the undistorted crystal. Other minima weren't looked for, and one may be lower.", "The remaining notes are on the crystal's structure and ground state.", "The crystal lies 205 meV per atom above another structure of this formula, a measured one (COD 2106045) in space group Cmce.", "In its magnetic order, a distortion strains the crystal by up to 0.3%, which is averaged out in the structure that is given."]}, "run_times": {"this_property": ["The learned potential PET-OMat, relaxations of a supercell with an antisite pair (66 atoms, 1 defect position): 64 s on 16 vCPUs (Intel Xeon).", "r²SCAN relaxation in a fixed cell, with its SCF unconverged, 2 runs (66 atoms, 3×3×3 k-mesh, spin-polarised): 54 to 56 s each on one H100 GPU.", "r²SCAN relaxation in a fixed cell, 2 runs (66 atoms, 3×3×3 k-mesh, spin-polarised): 94 min (10 steps) and 3.8 h (26 steps) on 32 vCPUs (AMD EPYC).", "r²SCAN single point, 3 runs (66 atoms, spin-polarised): from 2.7 min (3×3×3 k-mesh) to 14 min (180 k-points) on 16 vCPUs, summing to 28 min.", "r²SCAN single point (6 atoms, 1,980 k-points, spin-polarised): 29 s on 16 vCPUs (AMD EPYC).", "r²SCAN single point (6 atoms, 297 k-points, spin-polarised): 14 s on 4 vCPUs (AMD EPYC 9R45).", "Together these used 178 vCPU-hours and 1.8 min of an H100.", "Its runs, timed or not, include those on the perfect crystal."]}}